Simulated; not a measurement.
{"formula": "Pd4PtAu5", "space_group": "P-1", "property": "orbital make-up of the electronic states", "method": {"name": "r²SCAN, with Löwdin's projections of the states", "program": "our DFT code", "known_error": "In our tests on 61 crystals, our DFT code and VASP agreed within 0.05 eV on a centre and 1 point on a share nine times in ten, but another choice of orbitals often changes a share by 10 to 60% of itself, and typically moves a centre by 0.1 eV, or by 0.3 for an early metal's d and 0.7 for a metal's p."}, "notes": ["Our DFT code projects the states on free atoms' orbitals, made orthogonal by Löwdin's method, and our own script averages over energy, so counts and shares are approximate.", "A shell's centre is the mean energy of the middle 80% of its filled states, over all its element's atoms, and its marks are the means around their 10% and 90% points. Its count includes its share of the bonds, so a formally empty shell has one too.", "Energies are from the Fermi level, and states are counted down to −12 eV. A shell may have gaps between its marks, so its centre is a mean and needn't be a level. Weight in a distant band can pull a mark far out, and the centre too.", "Densities of states are of both spins, and are converged to about 5%, except beside narrow peaks and in dips. Those at the Fermi level are averaged over about 0.1 eV, so beside a steep edge they take in its tail.", "The rest of the states lies in shells that aren't named, such as most elements' outer s, or in no orbital, as between the atoms. Most metals' empty p shells aren't projected on, so their neighbours' counts and shares take in part of that weight.", "These states are calculated without spin–orbit coupling, which would split Au 5d and Pt 5d."], "structure": {"cell": {"a": 4.913, "b": 5.68, "c": 6.352, "alpha": 77.11, "beta": 75.05, "gamma": 73.37}, "sites": [["Pd", "2i", 0.201, 0.298, 0.5996], ["Pd", "2i", 0.4028, 0.0981, 0.197], ["Pt", "1a", 0, 0, 0], ["Au", "1c", 0, 0.5, 0], ["Au", "2i", 0.2004, 0.8034, 0.6026], ["Au", "2i", 0.3933, 0.6039, 0.2036]], "relaxed_in": "r²SCAN", "starting_structure": "a calculated one from the Alexandria database"}, "values": {"filled_shells": {"Pd 4d": {"electrons_per_atom": 9.4, "centre_eV": -2.09, "lower_mark_eV": -4.8, "upper_mark_eV": -0.5}, "Pt 5d": {"electrons_per_atom": 9.1, "centre_eV": -2.48, "lower_mark_eV": -5.2, "upper_mark_eV": -0.4}, "Au 5d": {"electrons_per_atom": 9.7, "centre_eV": -4.02, "lower_mark_eV": -5.8, "upper_mark_eV": -1.4}}, "states_at_the_fermi_level_per_eV_per_atom": 0.61, "mean_states_per_eV_per_atom_in_ranges_from_the_fermi_level": {"−1.5 to 0 eV": 1.61, "−0.3 to 0 eV": 0.99, "0 to 0.3 eV": 0.41, "0 to 1.5 eV": 0.3}, "shares_at_the_fermi_level_percent": {"Pd 4d": 57, "Pt 5d": 17, "Au 5d": 12, "the rest": 15}, "states_at_the_fermi_level_per_eV_per_atom_of_its_element": {"Pd 4d": 0.86, "Pt 5d": 1.03, "Au 5d": 0.14}}, "ground_state": {"method": "r²SCAN", "program": "our DFT code", "energy_above_hull_meV_per_atom": 30, "magnetic_order": "none"}, "notes_on_the_results": {"notes": ["Within 1.5 eV of the Fermi level the density of states, per eV and atom and averaged over about 0.1 eV, is highest (2.03) at −0.70 eV. Within 1.5 eV of the Fermi level it is lowest (0.24) at +1.45 eV."]}, "run_times": {"this_property": ["Our DFT code, r²SCAN single point with density of states (10 atoms, 336 k-points, 1,848-point k-mesh for the density of states): 51 s on 16 vCPUs (AMD EPYC)."]}}